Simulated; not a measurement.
{"material": "amorphous SiO₂/largely crystalline HfO₂ with an oxide layer of 50% Mo and 50% Tm", "family": "dipole layers between amorphous silica and largely crystalline hafnia", "design": {"dopant": "Mo", "codopant": "Tm", "share": 50}, "added_cations_1e14_per_cm2": {"Mo": 3.63, "Tm": 3.63}, "method": "Learned potentials made this structure. NEP89 quenched the two films, and PET-MAD relaxed them, and then, with every mass set to 25 u, melted the middle of the stack at 5000 K, held it at 3200 K for 4.5 ps, cooled it to 1400 K in 9 ps and then to 100 K, and relaxed it. r²SCAN in our DFT code at 500 eV (PAW, Γ point, dipole correction) then relaxed it for up to 12 steps, towards 0.12 eV/Å. Atoms tagged 0 stayed where the potentials put them, and those tagged 2 moved as one body. The undoped stacks' and crystalline oxides' values were calculated beforehand in our DFT code, with the same PAW files. A threshold shift is the vacuum step of a blank, which is the same stack with a layer of HfO₂, less this stack's. The learned potential is poor for open 4f shells, so it melted Lu in place of Tm, and only the DFT relaxation tells the two apart. There Tm is trivalent, with its 4f electrons held in the core, so their levels are left out of the gap.", "check_against_measurements": "This method missed its check: for six elements, differences between mean shifts were 0.32 V off, where 0.25 was allowed and predicting no change gives 0.44. That supports a large change's direction, and not its size. The other quantities are unchecked. No measured shift was compared for Mo. No measured shift was compared for Tm.", "limits": "There is no silicon channel, gate metal or fixed charge, and the layer was put at the interface by hand. The potentials have no explicit long-range electrostatics. PET-MAD's energies favour large dipoles more than r²SCAN's do, so it probably exaggerates differences between layers. The slab's free faces can set its gap. The melt's height is fixed by an assumed volume for each oxide, which the added thickness mostly repeats.", "note": "This is one small glass. Its step scatters from glass to glass by 0.6 to 1.2 V, depending on the layer, so only the mean of many is a prediction. A state's shares are as our DFT code divides it among the atoms, and another division would give other shares.", "caution": "Some of these results are doubtful; see the notes after them.", "zero_of_the_shifts": "The blank only adds HfO₂ to HfO₂, which should shift nothing, yet its vacuum step lies 0.26 ± 0.05 V from that of the stack with no layer, for an unknown cause. So the zero of these shifts is unsure by about that much, and those from the blank were mostly more negative than the measured ones. This layer's mean shift is negative from the blank and positive from the stack with no layer, so the calculation doesn't show which way it moves a threshold.", "threshold_shift_of_all_cells_V": {"mean": -0.023, "standard_error": 0.073, "cells": 126, "mean_from_the_stack_with_no_layer": 0.239}, "r2SCAN": {"vacuum_step_hafnia_less_silica_eV": -1.486, "slab_gap_eV": 2.203, "highest_filled_state_shares": {"Si": 0.0, "O": 0.95, "Hf": 0.05, "Tm": 0.0, "Mo": 0.0}, "lowest_empty_state_shares": {"Si": 0.01, "O": 0.35, "Hf": 0.01, "Tm": 0.02, "Mo": 0.61}, "threshold_shift_V": -0.427, "largest_force_left_eV_per_angstrom": 0.095, "dopants": {"Mo": {"effective_coordination_number": 4.25, "oxygen_bond_angstrom": 1.817, "share_of_its_oxygens_on_Si": 0.21, "share_of_its_oxygens_on_Hf": 0.53}, "Tm": {"effective_coordination_number": 5.56, "oxygen_bond_angstrom": 2.221, "share_of_its_oxygens_on_Si": 0.4, "share_of_its_oxygens_on_Hf": 0.4}}, "Si_O_Si_bridges": 42, "oxygens_on_one_Si": 12, "O_O_bonds": 0}, "structure_from_the_learned_potentials": {"cell_angstrom": [10.5, 10.5, 30.0], "elements": "Si Si O O O O Si Si O Si Si Si O O Si O O O O O Si Si Si O Si Si O O Si Si O Si O O O O O Si Si O O O O O O O O O O O Si O Si O O O Si O O O Si O O O O O O O O Si Si O O O O O O O O Hf Hf O Hf Hf O O Hf O O Hf Hf O O O Hf O O O O O O O Hf O O Hf Hf Hf Hf O O Hf Hf O O O Hf Hf O O O O O O Hf O O Hf Hf O O O O Hf O O Hf O O O Hf O Hf O Tm O O Tm O Mo O O Mo Tm O Mo O O O O O O O Mo O O O O Tm O", "tags": "01010001011101111101010101100000111011110001101110110101101000011001101012222211222222211221121212121111111222211221222111212212121221111122111111111111111111111111111111", "positions_angstrom": [[0.085, 1.847, 6.418], [1.01, 8.092, 9.431], [5.733, 1.923, 9.081], [1.472, 3.157, 11.686], [9.48, 2.924, 5.787], [9.494, 8.159, 6.358], [8.336, 3.964, 6.414], [3.765, 8.942, 16.754], [6.788, 7.422, 6.128], [2.691, 2.187, 11.218], [6.955, 1.649, 10.13], [1.0, 10.218, 11.646], [6.843, 3.628, 5.839], [2.897, 6.246, 11.407], [4.337, 7.056, 11.354], [3.662, 1.841, 12.424], [5.494, 5.897, 11.452], [4.091, 7.321, 16.553], [8.656, 5.58, 6.309], [7.057, 7.122, 13.252], [0.212, 9.227, 6.709], [0.042, 3.857, 11.56], [4.4, 2.756, 8.686], [9.406, 3.195, 12.527], [8.275, 7.118, 6.79], [8.703, 7.272, 9.93], [7.278, 2.048, 13.687], [4.267, 8.167, 5.347], [3.259, 9.254, 6.097], [3.869, 7.798, 8.465], [1.657, 8.867, 5.986], [5.261, 3.991, 6.1], [5.551, 10.35, 13.908], [8.057, 6.109, 10.876], [1.249, 8.819, 10.852], [4.216, 2.88, 5.475], [4.431, 8.012, 12.616], [7.031, 0.497, 14.156], [6.964, 5.98, 12.092], [3.496, 2.979, 10.014], [1.594, 2.156, 5.869], [10.28, 0.24, 6.222], [2.362, 7.375, 8.893], [4.6, 7.811, 9.915], [1.528, 10.044, 13.202], [8.092, 7.309, 8.41], [8.378, 1.537, 9.363], [1.88, 0.814, 10.816], [7.056, 2.888, 11.178], [3.715, 9.208, 7.667], [7.774, 3.148, 12.613], [8.419, 8.609, 10.812], [5.203, 6.975, 6.026], [7.345, 4.666, 13.001], [8.313, 3.641, 7.994], [8.005, 10.043, 13.246], [8.372, 10.002, 11.643], [0.012, 2.103, 8.02], [10.298, 7.032, 9.693], [4.516, 6.73, 7.466], [3.172, 1.799, 6.146], [5.078, 5.465, 5.4], [3.427, 1.845, 7.757], [0.418, 5.38, 12.126], [9.956, 3.688, 10.054], [3.462, 0.288, 5.59], [4.916, 3.97, 7.712], [4.842, 1.65, 15.642], [7.065, 0.282, 11.001], [9.313, 2.744, 8.888], [1.883, 5.952, 12.618], [0.502, 9.185, 8.328], [8.301, 9.578, 21.04], [4.359, 4.325, 22.84], [1.883, 2.57, 24.598], [4.692, 6.075, 24.652], [9.941, 2.568, 24.653], [1.883, 6.072, 24.599], [2.792, 9.557, 17.829], [9.403, 4.318, 20.307], [3.249, 9.572, 23.125], [7.132, 9.573, 24.597], [5.837, 7.821, 24.227], [0.585, 4.317, 24.228], [4.359, 0.823, 22.841], [1.831, 7.822, 22.64], [0.584, 7.818, 24.227], [7.098, 0.529, 18.346], [0.511, 5.598, 19.919], [0.587, 0.818, 24.228], [8.5, 9.571, 23.125], [1.948, 0.691, 19.653], [4.015, 7.404, 19.245], [9.611, 0.819, 22.84], [2.301, 4.33, 20.295], [7.082, 7.818, 22.64], [3.347, 9.323, 20.967], [1.883, 9.57, 24.598], [8.818, 6.452, 18.151], [7.133, 6.073, 24.6], [8.316, 5.006, 15.917], [1.249, 7.573, 18.398], [5.888, 4.24, 20.748], [7.265, 7.984, 15.786], [3.218, 2.587, 21.042], [2.087, 7.818, 20.319], [0.439, 1.165, 20.772], [3.248, 6.074, 23.126], [5.834, 0.821, 24.228], [4.691, 9.571, 24.652], [7.129, 2.57, 24.597], [4.05, 0.875, 20.186], [4.159, 5.823, 17.945], [9.942, 6.069, 24.65], [1.832, 4.321, 22.642], [6.2, 5.641, 17.64], [8.498, 2.568, 23.126], [8.499, 6.069, 23.125], [4.689, 2.574, 24.653], [5.675, 10.129, 20.516], [9.68, 0.736, 19.421], [6.908, 8.13, 19.188], [9.609, 4.317, 22.841], [5.277, 9.584, 16.888], [3.249, 2.573, 23.125], [7.081, 0.82, 22.641], [8.583, 2.5, 21.071], [5.834, 4.322, 24.229], [7.288, 9.167, 17.414], [7.079, 4.322, 22.642], [8.716, 6.165, 20.99], [1.832, 0.823, 22.64], [9.61, 7.82, 22.838], [5.398, 8.039, 20.577], [7.438, 4.308, 19.491], [2.836, 6.089, 21.092], [7.42, 0.845, 20.353], [3.852, 4.496, 16.192], [4.36, 7.823, 22.839], [9.941, 9.568, 24.652], [8.957, 8.005, 19.976], [0.611, 3.117, 20.506], [0.493, 5.856, 17.811], [5.734, 6.176, 21.08], [3.472, 0.638, 14.09], [1.002, 4.658, 16.034], [1.789, 7.205, 13.628], [0.684, 9.835, 18.206], [5.814, 2.161, 20.585], [7.868, 4.984, 17.627], [4.337, 4.442, 19.508], [2.286, 4.997, 18.284], [2.439, 4.029, 15.256], [8.602, 6.87, 14.728], [9.571, 4.129, 18.238], [0.842, 8.518, 14.684], [0.333, 8.849, 20.364], [6.721, 3.019, 17.17], [7.285, 0.413, 15.797], [4.578, 1.438, 18.306], [2.562, 4.771, 13.596], [3.28, 9.212, 15.182], [0.188, 7.169, 15.824], [5.884, 1.492, 17.036], [9.894, 0.102, 11.556], [0.669, 9.785, 15.904], [2.293, 2.3, 15.127], [9.159, 8.937, 18.124], [5.384, 8.273, 14.418], [9.866, 8.422, 13.767]]}, "structure_after_r2SCAN": {"cell_angstrom": [10.5, 10.5, 30.0], "elements": "Si Si O O O O Si Si O Si Si Si O O Si O O O O O Si Si Si O Si Si O O Si Si O Si O O O O O Si Si O O O O O O O O O O O Si O Si O O O Si O O O Si O O O O O O O O Si Si O O O O O O O O Hf Hf O Hf Hf O O Hf O O Hf Hf O O O Hf O O O O O O O Hf O O Hf Hf Hf Hf O O Hf Hf O O O Hf Hf O O O O O O Hf O O Hf Hf O O O O Hf O O Hf O O O Hf O Hf O Tm O O Tm O Mo O O Mo Tm O Mo O O O O O O O Mo O O O O Tm O", "tags": "01010001011101111101010101100000111011110001101110110101101000011001101012222211222222211221121212121111111222211221222111212212121221111122111111111111111111111111111111", "positions_angstrom": [[0.085, 1.847, 6.418], [1.013, 8.081, 9.406], [5.733, 1.923, 9.081], [1.443, 3.09, 11.675], [9.48, 2.924, 5.787], [9.494, 8.159, 6.358], [8.336, 3.964, 6.414], [3.799, 9.019, 16.59], [6.788, 7.422, 6.128], [2.695, 2.213, 11.122], [6.98, 1.635, 10.076], [1.042, 10.27, 11.502], [6.843, 3.628, 5.839], [2.911, 6.27, 11.26], [4.351, 7.072, 11.279], [3.723, 1.874, 12.276], [5.494, 5.904, 11.332], [4.163, 7.422, 16.223], [8.656, 5.58, 6.309], [7.058, 7.137, 13.115], [0.212, 9.227, 6.709], [0.054, 3.864, 11.539], [4.4, 2.756, 8.686], [9.406, 3.262, 12.52], [8.275, 7.118, 6.79], [8.74, 7.253, 9.899], [7.282, 2.028, 13.527], [4.267, 8.167, 5.347], [3.259, 9.254, 6.097], [3.869, 7.798, 8.465], [1.657, 8.867, 5.986], [5.261, 3.991, 6.1], [5.623, 10.3, 13.751], [8.097, 6.089, 10.837], [1.265, 8.824, 10.812], [4.216, 2.88, 5.475], [4.421, 7.996, 12.56], [7.076, 0.484, 13.986], [6.949, 5.965, 11.999], [3.467, 3.071, 9.961], [1.594, 2.156, 5.869], [10.28, 0.24, 6.222], [2.362, 7.375, 8.893], [4.628, 7.882, 9.884], [1.621, 10.124, 13.044], [8.092, 7.309, 8.41], [8.392, 1.501, 9.298], [1.932, 0.835, 10.656], [7.126, 2.91, 11.062], [3.715, 9.208, 7.667], [7.778, 3.175, 12.519], [8.49, 8.612, 10.75], [5.203, 6.975, 6.026], [7.255, 4.648, 12.909], [8.313, 3.641, 7.994], [8.105, 10.028, 13.155], [8.443, 10.013, 11.549], [0.012, 2.103, 8.02], [10.328, 6.996, 9.663], [4.516, 6.73, 7.466], [3.172, 1.799, 6.146], [5.078, 5.465, 5.4], [3.427, 1.845, 7.757], [0.479, 5.38, 12.078], [9.956, 3.691, 10.043], [3.462, 0.288, 5.59], [4.916, 3.97, 7.712], [5.019, 1.794, 15.311], [7.101, 0.279, 10.962], [9.313, 2.744, 8.888], [1.959, 5.96, 12.512], [0.502, 9.185, 8.328], [8.433, 9.796, 20.679], [4.444, 4.547, 22.47], [1.967, 2.792, 24.228], [4.776, 6.297, 24.282], [10.026, 2.79, 24.282], [1.967, 6.294, 24.229], [2.898, 9.574, 17.78], [9.46, 4.516, 19.94], [3.333, 9.794, 22.755], [7.216, 9.796, 24.226], [5.921, 8.043, 23.856], [0.67, 4.539, 23.858], [4.444, 1.045, 22.471], [1.916, 8.045, 22.269], [0.669, 8.04, 23.856], [7.147, 0.691, 18.05], [0.536, 5.756, 19.506], [0.672, 1.04, 23.858], [8.584, 9.793, 22.755], [2.026, 0.947, 19.288], [4.198, 7.546, 18.893], [9.696, 1.041, 22.47], [2.349, 4.554, 19.94], [7.166, 8.04, 22.269], [3.444, 9.56, 20.612], [1.967, 9.792, 24.228], [8.914, 6.592, 17.808], [7.218, 6.296, 24.229], [8.456, 5.17, 15.547], [1.277, 7.742, 18.012], [5.961, 4.442, 20.416], [7.389, 8.127, 15.546], [3.293, 2.801, 20.685], [2.244, 8.078, 19.839], [0.512, 1.379, 20.417], [3.332, 6.296, 22.755], [5.919, 1.043, 23.857], [4.775, 9.793, 24.282], [7.214, 2.792, 24.227], [4.116, 1.074, 19.854], [4.273, 5.924, 17.618], [10.027, 6.291, 24.28], [1.916, 4.543, 22.272], [6.296, 5.762, 17.256], [8.583, 2.79, 22.756], [8.583, 6.291, 22.755], [4.773, 2.797, 24.283], [5.764, 10.325, 20.182], [9.794, 0.948, 19.029], [7.037, 8.271, 18.918], [9.694, 4.539, 22.471], [5.307, 9.66, 16.623], [3.333, 2.796, 22.755], [7.166, 1.042, 22.271], [8.671, 2.69, 20.706], [5.918, 4.544, 23.858], [7.364, 9.31, 17.15], [7.164, 4.545, 22.272], [8.802, 6.37, 20.647], [1.916, 1.046, 22.27], [9.694, 8.042, 22.468], [5.519, 8.214, 20.266], [7.495, 4.548, 19.17], [2.863, 6.335, 20.703], [7.48, 1.045, 20.036], [3.965, 4.521, 15.956], [4.445, 8.045, 22.468], [10.026, 9.791, 24.282], [9.094, 8.19, 19.656], [0.677, 3.327, 20.169], [0.561, 6.042, 17.407], [5.773, 6.36, 20.829], [3.602, 0.672, 13.93], [1.115, 4.707, 15.734], [1.91, 7.198, 13.538], [0.713, 10.077, 17.881], [5.895, 2.366, 20.252], [7.983, 5.116, 17.252], [4.406, 4.624, 19.195], [2.367, 5.215, 17.944], [2.558, 4.022, 15.028], [8.758, 7.054, 14.462], [9.597, 4.219, 17.873], [0.988, 8.65, 14.438], [0.467, 9.082, 19.981], [6.876, 3.183, 16.847], [7.363, 0.49, 15.614], [4.668, 1.657, 17.974], [2.735, 4.755, 13.374], [3.162, 9.331, 15.081], [0.246, 7.273, 15.575], [6.008, 1.675, 16.752], [9.944, 0.166, 11.437], [0.635, 9.886, 15.65], [2.396, 2.287, 14.961], [9.237, 9.111, 17.812], [5.451, 8.217, 14.333], [10.084, 8.491, 13.42]]}, "notes_on_the_results": {"known_limit": "Where our DFT code holds a lanthanide's 4f shell in the core, it uses pslibrary's PAW files with an added f projector. That projector was set by agreement with VASP, so a repeat in VASP isn't wholly independent. "}, "run_times": ["melt and quench of 2 cells with the learned potential PET-MAD, 64 runs (170 atoms): 2,460 to 6,256 s each on 4 vCPUs (AMD EPYC, Intel Xeon).", "r²SCAN relaxation in our DFT code, 127 runs (170 atoms): 142 to 1,276 s each on 16 vCPUs (AMD EPYC, Intel Xeon).", "HSE06 single point in our DFT code, 4 runs (170 atoms): 620 to 1,234 s each on 16 vCPUs (AMD EPYC, Intel Xeon)."]}